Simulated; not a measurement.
{"formula": "ZnB2S4O16", "space_group": "P2_1/c", "property": "orbital make-up of the electronic states", "method": {"name": "r²SCAN, with Löwdin's projections of the states", "program": "our DFT code", "known_error": "In our tests on 61 crystals, our DFT code and VASP agreed within 0.05 eV on a centre and 1 point on a share nine times in ten, but another choice of orbitals often changes a share by 10 to 60% of itself, and typically moves a centre by 0.1 eV, or by 0.3 for an early metal's d and 0.7 for a metal's p."}, "notes": ["Our DFT code projects the states on free atoms' orbitals, made orthogonal by Löwdin's method, and our own script averages over energy, so counts and shares are approximate.", "A shell's centre is the mean energy of the middle 80% of its filled states, over all its element's atoms, and its marks are the means around their 10% and 90% points. Its count includes its share of the bonds, so a formally empty shell has one too.", "In our tests against measurement (in arXiv:1505.05245 and arXiv:2007.11150), r²SCAN put the d states of Zn and Cd 1.6 to 3.2 eV too high.", "Energies are from the valence-band top, and states are counted down to −12 eV, or −17 for Zn 3d. A shell may have gaps between its marks, so its centre is a mean and needn't be a level. Weight in a distant band can pull a mark far out, and the centre too.", "The shares of the highest filled and the lowest empty state are means over any states that are degenerate with them. Those within 0.3 eV can differ, since a flatter band nearby can outweigh that state.", "The remaining notes are on the crystal's structure and ground state.", "The gap in r²SCAN is typically 20 to 30% too narrow, by our tests."], "caution": "Some of these results are doubtful; see the notes after them.", "structure": {"cell": {"a": 7.872, "b": 8.128, "c": 9.633, "beta": 118.6}, "sites": [["Zn", "2a", 0, 0, 0], ["B", "4e", 0.2813, 0.0524, 0.6288], ["S", "4e", 0.0021, 0.6243, 0.1662], ["S", "4e", 0.4453, 0.1482, 0.1674], ["O", "4e", -0.0001, 0.1329, 0.186], ["O", "4e", 0.0622, 0.7285, 0.619], ["O", "4e", 0.1268, 0.021, 0.6724], ["O", "4e", 0.2023, 0.0741, 0.4566], ["O", "4e", 0.2868, 0.0326, 0.088], ["O", "4e", 0.3697, 0.2024, 0.7181], ["O", "4e", 0.4187, 0.5809, 0.1666], ["O", "4e", 0.4525, 0.6917, 0.415]], "relaxed_in": "r²SCAN", "starting_structure": "a calculated one from the Open Quantum Materials Database"}, "values": {"filled_shells": {"Zn 3d": {"electrons_per_atom": 10.0, "centre_eV": -3.73, "lower_mark_eV": -5.4, "upper_mark_eV": -2.0}, "B 2p": {"electrons_per_atom": 1.1, "centre_eV": -7.77, "lower_mark_eV": -11.0, "upper_mark_eV": -3.7}, "S 3p": {"electrons_per_atom": 1.3, "centre_eV": -6.6, "lower_mark_eV": -9.7, "upper_mark_eV": -2.9}, "O 2p": {"electrons_per_atom": 4.8, "centre_eV": -3.27, "lower_mark_eV": -8.0, "upper_mark_eV": -0.6}}, "shares_within_0.3_eV_of_the_valence_band_top_percent": {"O 2p": 97, "Zn 3d": 2, "the rest": 1}, "shares_within_0.3_eV_of_the_conduction_band_bottom_percent": {"O 2p": 11, "S 3p": 5, "B 2p": 1, "the rest": 83}, "shares_of_the_highest_filled_state_percent": {"O 2p": 96, "Zn 3d": 3, "the rest": 1}, "shares_of_the_lowest_empty_state_percent": {"O 2p": 10, "S 3p": 4, "the rest": 86}}, "ground_state": {"method": "r²SCAN", "program": "our DFT code", "energy_above_hull_meV_per_atom": 0, "magnetic_order": "none"}, "notes_on_the_results": {"notes": ["What a shell has below the lowest energy that is counted, as in the 2s bands of N, O and F, is left out, so its count can be short. That limit may run through a band here, so the marks and centres of B 2p may depend on it.", "The rest of the states lies in shells that aren't named, such as most elements' outer s, or in no orbital, as between the atoms. At the conduction-band bottom it is so large that the named shells are a poor description. Most metals' empty p shells aren't projected on, so their neighbours' counts and shares take in part of that weight."]}, "run_times": {"this_property": ["Our DFT code, r²SCAN single point with density of states (46 atoms, 36 k-points, 392-point k-mesh for the density of states): 1.7 min on 16 vCPUs (AMD EPYC)."]}}